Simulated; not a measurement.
{"formula": "CaMg(AsO4)F", "space_group": "C2/c", "property": "point defect", "of": {"defect": "Cl on O's site", "site": ["O", "8f", 0.179, 0.438, 0.9231]}, "method": {"name": "DD-RSH-CAM supercell at one k-point, with the atoms held where r²SCAN left them after a search in PBEsol, and corrected for its size", "program": "VASP 6.6.1, with our DFT code for the band gap and the permittivities, and pydefect 0.10.1 for the correction", "known_error": "Seventeen donors' levels were 0.19 eV from measured ones on average, but the six deeper than 0.1 eV were 0.4 off and the worst 1.7."}, "notes": ["Charges from +1 to −1 were calculated, in a supercell of 80 atoms whose images lie 10.0 Å apart. There, at one mean-value k-point, away from Γ, VASP relaxed eleven defect structures with PBEsol, and then, with r²SCAN, the best at each charge that the defect held. A relaxation stops, often at its first step in the second functional, once it is predicted to gain under 4 meV more in the first or 8 meV in the second, and that gain is counted. One that runs out of steps may have up to 50 meV left. The size correction (after Kumagai and Oba) uses a static permittivity of 7.9 to 15.1 by axis. Of two sites it is on the one that is lowest at a charge of +1, by 0.41 eV in PBEsol. Its other charges were started only there, and on another site its levels may differ.", "Only the nearest neighbours are listed, so longer bonds may be left out.", "In our tests on nine oxides of Zn, Cd or main-group metals, DD-RSH-CAM's gap was always wider than the measured one, by 0.7 eV on average. So this gap may be too wide, and levels may lie nearer one edge or both than is given.", "The remaining notes are on the crystal's structure and ground state.", "The gap in r²SCAN is typically 20 to 30% too narrow, by our tests."], "caution": "Some of these results are doubtful; see the notes after them.", "values": {"host_band_gap_eV": 8.84, "stable_charges": [1, -1], "transition_levels": [{"charges": "+1/-1", "above_valence_band_eV": 5.93, "below_conduction_band_eV": 2.91}]}, "structure": {"cell": {"a": 6.698, "b": 8.944, "c": 7.066, "beta": 113.42}, "sites": [["Ca", "4e", 0, 0.3322, 0.25], ["Mg", "4a", 0, 0, 0], ["As", "4e", 0, 0.6787, 0.25], ["O", "8f", 0.1133, 0.2151, 0.6203], ["O", "8f", 0.179, 0.438, 0.9231], ["F", "4e", 0, 0.0818, 0.25]], "relaxed_in": "r²SCAN", "starting_structure": "a measured one from the Crystallography Open Database"}, "ground_state": {"method": "r²SCAN", "program": "our DFT code", "energy_above_hull_meV_per_atom": 0, "magnetic_order": "none"}, "notes_on_the_results": {"notes": ["VASP then ran DD-RSH-CAM on three of the defect's structures and on the perfect cell, with the atoms held. Those are the states that were stable in r²SCAN or might become so, and the hybrid hasn't tested any other charge. The valence-band top is the perfect cell's highest level, moved by r²SCAN's step from its k-point to the true top, and the gap of 8.8 eV is DD-RSH-CAM's by our DFT code. DD-RSH-CAM's share of exact exchange falls from 100% at short range to 36% at long range, which is the inverse of the crystal's electronic permittivity, and is half way between at 0.3 Å.", "As the Fermi level rises through the gap, the defect's charge goes from +1 to −1. (+1/−1) lies 5.93 eV above the valence-band top and 2.91 eV below the conduction-band bottom. It takes more than one electron at once (negative U), and there the charge 0 lies 0.30 eV higher.", "Counting from the valence-band top, the study from r²SCAN's energies, in HSE06's gap of 6.3 eV, has (+1/−1) at 4.07 eV. That puts (+1/−1) 2.24 eV below HSE06's conduction-band bottom.", "At a charge of +1, it has 1 As at 2.23 Å, 1 Mg at 2.54 Å and 2 Ca at 2.81 to 3.03 Å, where O had 1 As at 1.69 Å, 1 Mg at 2.07 Å and 2 Ca at 2.45 to 3.14 Å, and lies 0.4 Å off the site. At a charge of −1, it has 1 Mg at 2.36 Å, 2 Ca at 2.68 to 2.74 Å and 1 F at 2.79 Å, where O had 1 As at 1.69 Å, 1 Mg at 2.07 Å, 1 Ca at 2.45 Å and 1 F at 2.77 Å (of which 1 As is now 3.05 Å away), and lies 0.4 Å off the site, and one As atom has moved 1.2 Å away from the defect's site.", "At a charge of −1, DD-RSH-CAM leaves a force of 1.0 eV/Å, net of any in the perfect cell, on an atom, so that state might gain up to some tenths of an eV by relaxing."]}, "run_times": {"this_property": ["Our DFT code, r²SCAN DFPT permittivity and Born charges with their ground state (16 atoms, 48 k-points, further k-points of its own for the field's response): 12 s on 16 vCPUs (AMD EPYC).", "Our DFT code, RPA@r²SCAN dielectric matrix at one q-point with its ground state (16 atoms, 3 k-points, 810 empty bands, 150 eV screening cutoff): 13 s on 16 vCPUs (AMD EPYC).", "Our DFT code, DD-RSH-CAM single point (16 atoms, 30 k-points): 40 s on 16 vCPUs (AMD EPYC).", "Our DFT code, r²SCAN single point (16 atoms, 48 k-points): 9 s on 4 vCPUs (AMD EPYC).", "Our DFT code, HSE06 single point (16 atoms, 30 k-points): 32 s on 16 vCPUs (AMD EPYC).", "Our DFT code, r²SCAN single point with band energies (16 atoms, 120 k-points, bands at 4 k-points): 16 s on 4 vCPUs (AMD EPYC).", "Our DFT code, r²SCAN DFPT Γ-point phonons, permittivity and Born charges with their ground state (16 atoms, 48 k-points, further k-points of its own for the field's response): 23 s on 16 vCPUs (AMD EPYC).", "pydefect, finite-size charge corrections, 12 runs: 2 to 3 s each on 4 vCPUs, summing to 29 s.", "Its runs, timed or not, include those on the perfect crystal, and the semilocal search for the defect's structures."]}}